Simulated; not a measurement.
{"formula": "C10H12O4S", "space_group": "P2_1", "property": "spin–orbit splittings at the band edges", "method": {"name": "r²SCAN with spin–orbit coupling", "program": "dft", "known_error": "In our tests on 11 semiconductors with no atom heavier than tellurium, r²SCAN's split-off energies were typically 5% under the measured ones (in Carrier and Wei, arXiv:cond-mat/0403409), while its gaps are usually too narrow, and its spin splittings have had only one test against measurement (Sakano et al., arXiv:1205.3005)."}, "notes": ["The bands, and so the gap, were made self-consistent with spin–orbit coupling, with no atom moved.", "Coordinates of k are in the reciprocal axes of the conventional cell.", "The remaining notes are on the crystal's structure and ground state.", "In a crystal of molecules, the gap in r²SCAN+rVV10 was typically 35 to 45% narrower than by G₀W₀ in our tests."], "values": {"r²SCAN_gap_without_the_coupling_eV": 4.5, "r²SCAN_gap_with_the_coupling_eV": 4.5, "valence_top_at": "near k = (0.5, 0.46, −0.5)", "conduction_bottom_at": "near k = (0, 0.42, 0)", "valence_spin_splitting_meV": 0, "conduction_spin_splitting_meV": 0}, "structure": {"cell": {"a": 8.658, "b": 5.634, "c": 11.131, "beta": 111.13}, "sites": [["C", "2a", -0.0004, 0, 0.116], ["C", "2a", 0.0903, 0.2206, 0.3586], ["C", "2a", 0.1011, 0.038, 0.4457], ["C", "2a", 0.1848, 0.0051, 0.153], ["C", "2a", 0.2051, 0.405, 0.3866], ["C", "2a", 0.2305, 0.0413, 0.5642], ["C", "2a", 0.3328, 0.4063, 0.5062], ["C", "2a", 0.3455, 0.2255, 0.5945], ["C", "2a", 0.4164, 0.2343, 0.1588], ["C", "2a", 0.4466, 0.4278, 0.077], ["H", "2a", 0.0092, 0.8976, 0.4212], ["H", "2a", 0.0389, 0.3248, 0.8644], ["H", "2a", 0.0644, 0.5473, 0.985], ["H", "2a", 0.1951, 0.5432, 0.3164], ["H", "2a", 0.2413, 0.8998, 0.6327], ["H", "2a", 0.3927, 0.5953, 0.0914], ["H", "2a", 0.3932, 0.3804, 0.9753], ["H", "2a", 0.4231, 0.5487, 0.5301], ["H", "2a", 0.4463, 0.2292, 0.6869], ["H", "2a", 0.4676, 0.0648, 0.1448], ["H", "2a", 0.4657, 0.2768, 0.2616], ["H", "2a", 0.4202, 0.9517, 0.8971], ["O", "2a", 0.0863, 0.9398, 0.8544], ["O", "2a", 0.2151, 0.6061, 0.7771], ["O", "2a", 0.2376, 0.2084, 0.1219], ["O", "2a", 0.273, 0.8411, 0.2073], ["S", "2a", 0.0712, 0.7099, 0.7932]], "relaxed_in": "r²SCAN+rVV10", "starting_structure": "a measured one from the Crystallography Open Database"}, "ground_state": {"method": "r²SCAN+rVV10", "program": "dft", "energy_above_hull_meV_per_atom": 203, "magnetic_order": "none"}, "notes_on_the_results": {"notes": ["Without the coupling, neither edge is a threefold level that lies clear of the other bands, so no split-off energy is given.", "Spins at the valence edge: the band's two branches lie within 1 meV of each other. The edge lies 0.047 Å⁻¹ from the zone-boundary point k = (0.5, 0.5, −0.5), where time reversal makes them meet, and 6.2 meV higher than the band there. That is more than the splitting, so the edge has been moved by something else, and no linear coefficient describes it.", "Spins at the conduction edge: the band's two branches lie within 1 meV of each other. The edge lies 0.093 Å⁻¹ from the zone-boundary point k = (0, 0.5, 0), where time reversal makes them meet, and 22 meV lower than the band there. That is more than the splitting, so the edge has been moved by something else, and no linear coefficient describes it.", "The remaining notes are on the crystal's structure and ground state.", "Its volume ends 8% smaller than in the measured structure from which it began. The calculation leaves out thermal and zero-point expansion."]}, "run_times": {"this_property": ["r²SCAN single point, 2 runs (54 atoms): 7 s (24 k-points) and 24 s (96 k-points) on 16 vCPUs (AMD EPYC).", "r²SCAN single point with band energies, 5 runs (54 atoms, 24 k-points): from 12 s (bands at 10 k-points) to 31 s (bands at 61 k-points) on 16 vCPUs (AMD EPYC), summing to 99 s.", "r²SCAN+SOC single point with band energies (54 atoms, 24 k-points, with a search for the band edges over many further k-points): 93 s on 16 vCPUs (AMD EPYC).", "Together these used 59 vCPU-minutes."]}}